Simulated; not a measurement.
{"material": "amorphous Zn₆₁Sn₃₉ oxide", "family": "amorphous oxide semiconductors", "design": {"base": "Zn", "second": "Sn", "second_percent": 39, "third": null, "third_percent": 0, "fourth": null, "fourth_percent": 0}, "nominal_atomic_percent": {"O": 58.16, "Sn": 16.32, "Zn": 25.52}, "method": "One cell of this glass, which learned potentials quenched from the melt and DFT then relaxed. One cell's values scatter about the glass's. Springs kept the hot anions from pairing. So fast a quench leaves more disorder than a real glass has, and the composition may really crystallise or unmix. VASP then calculated the cells in r²SCAN+rVV10 at one k-point, without spin. A cell counts as relaxed if no force is over 0.15 eV/Å. A learned potential proposes how the ions follow a strain or a field, and directions in which it slides are pinned. That can leave one cell's modulus a fifth too high. The moduli are Voigt's averages, an upper bound. Neighbours are counted within 1.32 times the cation's usual distance to its three nearest anions, and their means are over the cations. The mean bond length averages each kind of bond's median. The formation energy is from the elements' crystals and molecules, whose runs had their own cutoff and k-meshes, with no correction. The electrons' responses are plain r²SCAN's. ε∞ is from our DFT code, by perturbation theory on a 3×3×3 mesh, with the cells as VASP had relaxed them. The ions' part of κ is VASP's, with Born charges from a finite field at one k-point. The spectrum is VASP's, of independent electrons on a 3×3×3 mesh, with the empty bands raised by HSE06's shift. Tauc's line is fitted where α is 30,000 to 200,000 per cm, and no gap is given where it ends well below the cells' lowest transitions. The index is at 633 nm, from our DFT code's ε∞, with that spectrum's dispersion.", "check_against_measurements": {"summary": "Against measurements on dense films and bulk glasses of oxides and oxynitrides, this method's mean error, and its root-mean-square error in a change, were: density 1% low and 5% (45 cases); Young's modulus 18% low and 21% (29 cases); index 1% high and 3% (34 cases); dielectric constant κ 3% low and 37% (76 cases); Tauc gap 13% low and 23% (31 cases, and 1 with no value). Over amorphous materials of all sorts, they were 1% high and 2% for 50 bond lengths, and 1% high and 13% for 53 coordination numbers. No formation energy or thermal conductivity was compared. Those cases had ε∞ from VASP's finite field at one k-point, so the index and κ with our DFT code's ε∞ haven't been compared with measurements.", "properties": {"density": {"bar": "met", "least_change_taken_as_resolved": "12%"}, "Young's modulus": {"bar": "missed, with an error in a change of 21% (23% among films), against a bar of 11% and 64% for predicting no change", "least_change_taken_as_resolved": "26%"}, "refractive index": {"bar": "missed, with an error in a change of 4.1% among films, against a bar of 3.5% and 19% for predicting no change", "least_change_taken_as_resolved": "7%"}, "dielectric constant κ": {"bar": "missed, with an error in a change of 37% (45% among films), against a bar of 15% and 90% for predicting no change", "least_change_taken_as_resolved": "57%"}, "mean bond length": {"bar": "missed, with an error in a change of 2.7% among films, against a bar of 2% and 22% for predicting no change", "least_change_taken_as_resolved": "4%"}, "mean coordination number": {"bar": "missed, with an error in a change of 13% (15% among films), against a bar of 10% and 69% for predicting no change", "least_change_taken_as_resolved": "17%"}}}, "atoms_in_the_cell": {"O": 57, "Sn": 16, "Zn": 25}, "density_g_per_cm3": 6.154, "youngs_modulus_gpa": 103.842, "mean_coordination": 4.976, "mean_bond_length_angstrom": 2.03, "formation_energy_ev_per_atom": -1.66, "static_dielectric_constant": 13.67, "refractive_index": 2.13, "bulk_modulus_gpa": 111.614, "shear_modulus_gpa": 38.605, "electronic_dielectric_constant": 4.288, "hse06_gap_between_levels_at_gamma_ev": 2.294, "failures": [], "structure_from_the_learned_potential": {"cubic_cell_side_angstrom": 10.644, "positions_angstrom": {"O": [[9.808, 6.518, 9.251], [8.849, 0.373, 9.428], [7.492, 2.843, 2.299], [7.35, 1.331, 4.373], [4.427, 3.538, 8.502], [8.481, 6.437, 3.212], [5.665, 2.678, 5.866], [0.243, 10.072, 6.231], [1.271, 4.872, 9.817], [0.781, 7.164, 6.421], [9.319, 3.143, 10.287], [9.812, 0.66, 2.625], [8.187, 1.884, 7.143], [6.752, 10.532, 1.202], [9.165, 9.09, 3.843], [2.735, 1.84, 9.731], [0.037, 6.366, 1.123], [4.216, 10.352, 0.045], [4.255, 4.454, 0.42], [2.92, 5.41, 7.021], [9.063, 8.529, 1.122], [7.948, 4.068, 4.892], [0.678, 8.801, 9.267], [9.899, 3.831, 2.657], [7.285, 5.498, 0.729], [2.987, 7.179, 9.302], [2.771, 5.99, 1.82], [0.859, 0.412, 0.441], [3.294, 7.029, 4.373], [8.139, 6.855, 6.497], [4.787, 2.388, 2.747], [9.473, 4.617, 7.23], [6.26, 2.411, 10.281], [5.578, 8.164, 7.033], [0.546, 6.201, 3.71], [2.718, 2.301, 6.322], [1.939, 3.224, 2.47], [0.168, 1.796, 8.066], [5.506, 5.361, 6.507], [2.628, 10.258, 8.199], [3.966, 9.284, 3.15], [5.851, 0.407, 8.284], [5.291, 7.508, 1.443], [6.312, 7.893, 4.127], [1.818, 0.837, 3.72], [10.36, 1.832, 4.964], [3.266, 8.318, 6.575], [5.463, 6.311, 9.279], [0.994, 8.804, 3.187], [5.042, 10.453, 5.662], [7.726, 8.539, 9.483], [7.934, 9.81, 6.499], [7.347, 4.245, 8.59], [0.643, 4.202, 5.321], [5.586, 4.948, 3.29], [2.118, 8.369, 0.746], [3.229, 4.235, 4.622]], "Sn": [[8.997, 2.232, 3.531], [10.059, 7.602, 2.624], [2.694, 7.829, 2.609], [2.311, 10.007, 10.173], [1.866, 5.894, 5.318], [6.694, 0.81, 6.295], [0.187, 10.371, 4.276], [5.824, 4.4, 9.835], [6.199, 3.127, 3.949], [1.092, 6.904, 10.082], [6.561, 6.492, 2.592], [7.475, 4.911, 6.711], [4.255, 6.79, 7.721], [4.109, 3.798, 6.525], [1.812, 2.706, 4.529], [4.617, 8.585, 4.995]], "Zn": [[7.337, 8.294, 7.688], [6.955, 10.322, 9.838], [6.022, 1.702, 1.442], [2.039, 1.479, 7.903], [8.2, 6.928, 10.412], [4.624, 1.475, 9.49], [1.515, 1.446, 1.853], [1.455, 8.866, 7.17], [9.63, 5.037, 4.234], [9.503, 0.275, 7.398], [4.092, 6.524, 0.218], [3.834, 4.22, 2.412], [9.919, 6.579, 7.295], [8.361, 10.067, 2.139], [9.586, 9.295, 10.001], [7.907, 2.305, 9.059], [10.088, 4.497, 9.156], [2.804, 3.765, 9.809], [1.0, 4.906, 2.035], [10.425, 1.57, 9.983], [5.113, 9.486, 1.547], [4.414, 9.889, 7.516], [8.593, 4.089, 1.176], [7.94, 8.331, 5.114], [10.061, 2.891, 6.636]]}}, "structure_relaxed_by_dft": {"cubic_cell_side_angstrom": 10.626, "positions_angstrom": {"O": [[9.789, 6.511, 9.235], [8.826, 0.377, 9.41], [7.473, 2.836, 2.292], [7.343, 1.321, 4.362], [4.416, 3.516, 8.496], [8.46, 6.436, 3.211], [5.668, 2.683, 5.864], [0.25, 10.062, 6.226], [1.27, 4.863, 9.811], [0.774, 7.158, 6.395], [9.307, 3.142, 10.28], [9.814, 0.67, 2.607], [8.182, 1.89, 7.128], [6.736, 10.509, 1.206], [9.156, 9.088, 3.838], [2.723, 1.818, 9.738], [0.033, 6.365, 1.118], [4.233, 10.313, 0.013], [4.253, 4.44, 0.429], [2.907, 5.393, 7.011], [9.046, 8.511, 1.12], [7.933, 4.061, 4.878], [0.676, 8.792, 9.234], [9.878, 3.833, 2.65], [7.257, 5.492, 0.732], [2.973, 7.178, 9.271], [2.751, 5.976, 1.802], [0.848, 0.381, 0.442], [3.309, 6.999, 4.348], [8.114, 6.842, 6.477], [4.765, 2.368, 2.758], [9.463, 4.616, 7.209], [6.256, 2.408, 10.269], [5.561, 8.165, 7.044], [0.544, 6.191, 3.704], [2.726, 2.283, 6.309], [1.928, 3.208, 2.455], [0.167, 1.805, 8.064], [5.492, 5.358, 6.501], [2.637, 10.242, 8.174], [3.952, 9.288, 3.146], [5.852, 0.426, 8.261], [5.248, 7.492, 1.46], [6.292, 7.874, 4.126], [1.832, 0.822, 3.718], [10.34, 1.819, 4.957], [3.245, 8.288, 6.533], [5.441, 6.295, 9.266], [1.006, 8.785, 3.193], [5.037, 10.442, 5.648], [7.703, 8.522, 9.48], [7.927, 9.792, 6.491], [7.338, 4.244, 8.575], [0.658, 4.186, 5.311], [5.578, 4.938, 3.287], [2.12, 8.359, 0.738], [3.243, 4.217, 4.608]], "Sn": [[8.985, 2.232, 3.523], [10.044, 7.593, 2.626], [2.701, 7.816, 2.596], [2.317, 9.993, 10.146], [1.868, 5.891, 5.303], [6.69, 0.813, 6.283], [0.191, 10.356, 4.271], [5.822, 4.395, 9.828], [6.186, 3.118, 3.938], [1.086, 6.896, 10.06], [6.543, 6.486, 2.588], [7.461, 4.897, 6.695], [4.244, 6.777, 7.704], [4.102, 3.788, 6.517], [1.827, 2.694, 4.514], [4.602, 8.579, 4.981]], "Zn": [[7.335, 8.27, 7.682], [6.929, 10.3, 9.822], [5.998, 1.691, 1.44], [2.033, 1.482, 7.89], [8.202, 6.928, 10.424], [4.622, 1.487, 9.462], [1.493, 1.428, 1.851], [1.447, 8.856, 7.166], [9.613, 5.033, 4.24], [9.489, 0.275, 7.381], [4.072, 6.51, 0.212], [3.821, 4.214, 2.408], [9.896, 6.575, 7.277], [8.349, 10.063, 2.131], [9.57, 9.284, 9.981], [7.9, 2.3, 9.046], [10.068, 4.488, 9.134], [2.794, 3.746, 9.824], [0.985, 4.881, 2.007], [10.4, 1.563, 9.984], [5.101, 9.476, 1.548], [4.418, 9.877, 7.51], [8.572, 4.088, 1.177], [7.924, 8.321, 5.099], [10.059, 2.889, 6.621]]}}, "run_times": ["r²SCAN response to a field in our DFT code, 4 runs (98 atoms): 26 to 34 s each on one H100."]}